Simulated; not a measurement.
{"formula": "GeSe", "space_group": "I4/m", "property": "orbital make-up of the electronic states", "method": {"name": "r²SCAN+rVV10, with Löwdin's projections of the states", "program": "our DFT code", "known_error": "In our tests on 61 crystals, our DFT code and VASP agreed within 0.05 eV on a centre and 1 point on a share nine times in ten, but another choice of orbitals often changes a share by 10 to 60% of itself, and typically moves a centre by 0.1 eV, or by 0.3 for an early metal's d and 0.7 for a metal's p."}, "notes": ["Our DFT code projects the states on free atoms' orbitals, made orthogonal by Löwdin's method, and our own script averages over energy, so counts and shares are approximate.", "A shell's centre is the mean energy of the middle 80% of its filled states, over all its element's atoms, and its marks are the means around their 10% and 90% points. Its count includes its share of the bonds, so a formally empty shell has one too.", "Energies are from the valence-band top, and states are counted down to −17 eV. A shell may have gaps between its marks, so its centre is a mean and needn't be a level. Weight in a distant band can pull a mark far out, and the centre too.", "The shares of the highest filled and the lowest empty state are means over any states that are degenerate with them. Those within 0.3 eV can differ, since a flatter band nearby can outweigh that state.", "The rest of the states lies in shells that aren't named, such as most elements' outer s, or in no orbital, as between the atoms.", "These states are calculated without spin–orbit coupling, which would split Se 4p.", "The remaining notes are on the crystal's structure and ground state.", "The gap in r²SCAN+rVV10 is typically 20 to 30% too narrow, by our tests."], "caution": "The crystal's structure or ground state is in some doubt; see the notes after the results.", "values": {"filled_shells": {"Ge 4s": {"electrons_per_atom": 1.8, "centre_eV": -6.64, "lower_mark_eV": -10.8, "upper_mark_eV": -1.1}, "Ge 4p": {"electrons_per_atom": 2.0, "centre_eV": null, "lower_mark_eV": null, "upper_mark_eV": -0.7}, "Se 4p": {"electrons_per_atom": 4.3, "centre_eV": -2.76, "lower_mark_eV": -6.8, "upper_mark_eV": -0.7}}, "shares_within_0.3_eV_of_the_valence_band_top_percent": {"Se 4p": 59, "Ge 4p": 24, "Ge 4s": 15, "the rest": 2}, "shares_within_0.3_eV_of_the_conduction_band_bottom_percent": {"Ge 4p": 64, "Se 4p": 20, "Ge 4s": 7, "the rest": 9}, "shares_of_the_highest_filled_state_percent": {"Se 4p": 56, "Ge 4p": 24, "Ge 4s": 18, "the rest": 2}, "shares_of_the_lowest_empty_state_percent": {"Ge 4p": 55, "Ge 4s": 20, "Se 4p": 17, "the rest": 9}}, "structure": {"cell": {"a": 11.08, "c": 3.642}, "sites": [["Ge", "8h", 0.1151, 0.2132, 0], ["Se", "8h", 0.1358, 0.6589, 0]], "relaxed_in": "r²SCAN+rVV10", "starting_structure": "a calculated one from the Alexandria database"}, "ground_state": {"method": "r²SCAN+rVV10", "program": "our DFT code", "energy_above_hull_meV_per_atom": 135, "magnetic_order": "none"}, "notes_on_the_results": {"notes": ["Part of Ge 4p lies far down, among the s bands, which pull its lower mark down to −11.6 eV, and can pull its centre too, which comes out at −3.40 eV, so neither is given as a value.", "The remaining notes are on the crystal's structure and ground state.", "The crystal lies 135 meV per atom above another structure of this formula, one from Alexandria in space group R-3m, whose strongest bonds, judged by their lengths, form layers.", "Another structure of this formula, a measured one (COD 1528768) in space group Pnma, whose strongest bonds, judged by their lengths, form layers, lies 106 meV per atom below the crystal."]}, "run_times": {"this_property": ["Our DFT code, r²SCAN+rVV10 single point with density of states (8 atoms, 7×7×7 k-mesh, 16×16×16 k-mesh for the density of states): 73 s on 16 vCPUs (Intel Xeon)."]}}